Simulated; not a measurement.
{"material": "amorphous Ti₇₅Al₂₅", "nominal_atomic_percent": {"Al": 25, "Ti": 75}, "how_its_cells_were_made": "The learned potential PET-MAD-S 1.6 cooled 6 melts of about 99 atoms (starting temperature 1600 to 2100 K) at 18 to 190 K/ps, with its pressure corrected to DFT's, to 45% of their starting temperature, and then to 300 K in a few ps. VASP, in r²SCAN at one k-point, without spin, then relaxed each glass's atoms and volume at 0 K. So fast a quench leaves more disorder than a real glass has, and the composition may really crystallise or unmix.", "cell": "Number 4 of 5. One cell's values scatter about the glass's.", "atoms_in_the_cell": {"Al": 24, "Ti": 73}, "structure": {"method": "A learned potential's quench, relaxed in r²SCAN by VASP.", "cubic_cell_side_angstrom": 11.788, "positions_angstrom": {"Al": [[1.8, 2.04, 8.97], [1.35, 4.3, 7.89], [7.47, 6.87, 8.36], [10.67, 6.32, 8.32], [11.65, 6.73, 1.74], [7.05, 8.27, 1.94], [5.03, 5.77, 11.56], [2.55, 1.39, 6.45], [11.17, 2.55, 0.78], [0.56, 2.48, 4.76], [9.67, 2.54, 5.08], [1.94, 8.29, 3.0], [9.04, 8.58, 4.1], [1.03, 4.8, 0.38], [9.59, 11.05, 4.97], [9.88, 11.77, 0.62], [0.29, 8.59, 8.6], [5.83, 2.77, 2.43], [2.56, 11.7, 10.67], [0.71, 8.97, 0.76], [1.96, 2.36, 11.54], [6.1, 5.59, 6.45], [5.72, 10.65, 1.63], [2.8, 8.4, 7.64]], "Ti": [[11.48, 7.08, 4.31], [4.22, 10.31, 8.71], [8.24, 3.9, 7.12], [10.52, 10.97, 7.85], [9.34, 8.61, 9.49], [10.72, 0.97, 3.07], [6.53, 5.47, 2.1], [4.6, 7.26, 9.37], [1.34, 9.24, 5.5], [8.25, 0.83, 6.7], [11.3, 10.22, 10.56], [10.97, 4.59, 6.23], [6.04, 4.65, 9.15], [8.85, 11.51, 9.83], [6.62, 10.35, 5.12], [4.47, 9.3, 3.68], [0.83, 0.03, 1.05], [8.99, 6.61, 6.07], [8.67, 3.07, 2.22], [4.27, 3.36, 7.29], [11.44, 0.89, 10.13], [0.99, 6.65, 6.57], [7.59, 6.89, 11.3], [3.12, 10.02, 1.17], [2.6, 7.05, 0.41], [3.67, 4.15, 1.38], [5.43, 11.46, 10.85], [8.81, 4.9, 9.68], [11.56, 1.83, 7.2], [8.35, 9.28, 6.83], [8.94, 2.43, 11.02], [7.18, 4.09, 0.02], [5.47, 1.0, 6.5], [5.01, 8.58, 11.75], [9.55, 2.03, 8.63], [4.27, 1.18, 8.88], [5.09, 0.19, 3.83], [6.55, 9.01, 9.62], [6.85, 1.97, 9.09], [1.94, 5.47, 3.12], [1.74, 6.4, 9.59], [3.63, 2.32, 4.11], [3.66, 1.0, 1.51], [3.29, 4.28, 9.93], [7.71, 10.12, 11.76], [4.33, 6.97, 2.32], [6.63, 7.24, 4.39], [0.41, 11.68, 5.48], [11.46, 3.78, 9.92], [9.78, 8.65, 0.83], [10.99, 4.36, 3.22], [8.26, 10.72, 2.61], [2.16, 11.43, 3.47], [10.7, 8.67, 6.27], [9.8, 4.95, 0.33], [4.96, 2.48, 11.3], [7.23, 0.98, 0.95], [1.52, 11.13, 8.07], [11.41, 9.95, 3.18], [1.54, 2.62, 2.4], [11.26, 7.08, 10.87], [6.73, 11.0, 8.08], [3.35, 7.19, 5.16], [3.73, 10.67, 5.95], [5.58, 8.4, 6.82], [7.65, 1.16, 3.95], [9.03, 6.33, 2.52], [2.26, 4.36, 5.48], [4.6, 5.03, 4.11], [2.44, 9.0, 10.37], [6.21, 3.14, 5.18], [3.57, 5.79, 7.55], [8.14, 4.74, 4.43]]}}, "density": {"method": "The volume that VASP's r²SCAN gave after the learned potential's quench.", "known_error": "Against 31 measured amorphous metals it was 3% high on average, and its root-mean-square error in a change was 9%.", "g_per_cm3": 4.2}, "resistivity": {"method": "Calculated by the Kubo–Greenwood formula, in r²SCAN without spin, by our plane-wave PAW DFT code, at 500 eV on a shifted 3×3×3 mesh. The formula's delta function is broadened to a half-width of 0.1 eV at 1/e of its height. The conductivity is averaged over the axes. The structure is VASP's relaxed one, with no thermal motion, so the temperature enters only by the Fermi function. Spin–orbit coupling, localisation beyond the cell, and a real sample's impurities, voids and surfaces are left out.", "known_error": "It narrowly missed our bar on 93 measured amorphous metals with under 40% of Mn, Fe and Co. It was about 10% low on average, and the root-mean-square error of the logarithm was 26% (32% among films), against 53% for one constant. By a split made afterwards, the 71 that are based on transition metals give 21% against 28%, with 83% of clearly different pairs in the right order, where our bar is 85%. All ten that measure over 300 µΩ cm came out at 0.4 to 0.7 of that. Only one of the 93 held nitrogen, and none was a boride or phosphide of an early transition metal.", "cautions": ["Some of these results are doubtful; see the notes after them."], "at_300_k_microohm_cm": 204.0, "at_other_broadenings_microohm_cm": {"0.05 eV": 205.0, "0.2 eV": 201.0, "0.4 eV": 185.0}, "notes_on_the_results": {"cautions": ["In this cell, Bragg reflections are stronger than in most of our glasses, and such partial order can lower the resistivity.", "The ten checked alloys that were calculated at over 200 µΩ cm came out at 0.5 to 1.4 of their measured values, and mostly too low."]}}, "density_of_states": {"method": "Our sums over the same levels, in r²SCAN without spin, by our plane-wave PAW DFT code, each broadened by exp(−x²/s²) with s = 0.15 eV, and counting both spins.", "known_error": "It wasn't checked against measurements. A measured Sommerfeld coefficient is larger than the bare one, by the electrons' coupling to vibrations and spins.", "at_the_fermi_level_per_ev_and_atom": 1.0}, "run_times": ["r²SCAN ground state and Kubo–Greenwood sums in our DFT code (97 atoms): 195 s on 16 vCPUs (AMD EPYC)."]}